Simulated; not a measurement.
{"series": "NH3* → NH2* + H* on Ir(211)", "what_changes": "the layer that covers the face", "about": "These values are gathered from the members' own records, and the series may have further members that aren't given here. A pair of members is compared in the methods that have both. The methods disagree on it if two put it in opposite orders, each by more than any stated margin, and it's otherwise too close to tell if one is within that margin. Signs are counted likewise. A percentage is null where the mean size is within the margin. Agreement between methods doesn't show that they're right.", "quantities": [{"quantity": "the top above the free molecule, in eV", "methods_and_checks": ["Plane-wave PAW DFT. rev-vdW-DF2 made the structures and vibrations, from starts that learned potentials proposed, and r²SCAN+rVV10, optB88-vdW and RPBE are single points on those structures. optB88-vdW is close kin to rev-vdW-DF2, so their agreement shows little. RPBE has no dispersion, so it binds large fragments too weakly, to the slab and to each other. A star marks what is adsorbed. Energies are electronic, with no zero-point energy unless they say so. PET-MAD ran with D3 dispersion. A covered cell keeps its whole layer, and no barrier to getting through that is counted. Against 15 barriers of small molecules on Ru, Rh, Ir and NiAl, derived from measurements (three are those of functionals that match molecular beams, one of them RPBE), the mean absolute error was 0.41 eV (46% of the mean size) in rev-vdW-DF2, 0.50 (55%) in r²SCAN+rVV10, 0.35 (39%) in optB88-vdW and 0.16 (18%) in RPBE. On average rev-vdW-DF2 put the 7 from the gas 0.56 eV (77%) too low, the 5 splittings on the surface 0.29 eV (31%) too low and the 3 recombinations 0.28 eV (22%) too high. In rev-vdW-DF2, 29 differences between them of over 0.2 eV (0.87 on average) were 58% off, and 86% had the right sign. So rev-vdW-DF2 missed our pass mark (0.2 eV and 25%, with differences under 50% off and 85% right in sign). RPBE met it. Trends between faces are barely tested. No measured case had a halogen, a precursor or a large ligand, or was on Mo or a silicide. That check is of clean faces. Among spectators only two values were checked, water's binding among O on Ru and CO's barrier to burning among O on Rh (with 0.44 of a layer, against the measured 0.5), and the mean absolute error was 0.18 eV (20% of the mean size) in rev-vdW-DF2, 0.33 (37%) in r²SCAN+rVV10, 0.18 (21%) in optB88-vdW and 0.27 (30%) in RPBE. These are too few for a pass."], "members": [{"member": "none", "rev-vdW-DF2": -0.54, "r²SCAN+rVV10": -0.73, "optB88-vdW": -0.47, "RPBE": 0.04}, {"member": "(Cp)*, 3 in the cell, or 1.6 a nm² (Cp is cyclopentadienyl, C5H5)", "note": "Its own record lists doubts.", "rev-vdW-DF2": -0.2, "r²SCAN+rVV10": -0.29, "optB88-vdW": -0.18, "RPBE": 0.37}, {"member": "(EtCp)*, 3 in the cell, or 1.6 a nm² (EtCp is ethylcyclopentadienyl, C7H9)", "note": "Its own record lists doubts.", "rev-vdW-DF2": -0.24, "r²SCAN+rVV10": -0.34, "optB88-vdW": -0.2, "RPBE": 0.34}, {"member": "(MeCp)*, 3 in the cell, or 1.6 a nm² (MeCp is methylcyclopentadienyl, C6H7)", "note": "Its own record lists doubts.", "rev-vdW-DF2": -0.24, "r²SCAN+rVV10": -0.33, "optB88-vdW": -0.2, "RPBE": 0.33}, {"member": "acac*, 3 in the cell, or 1.6 a nm² (acac is acetylacetonate, C5H7O2)", "note": "Its own record lists doubts.", "rev-vdW-DF2": -0.31, "r²SCAN+rVV10": -0.47, "optB88-vdW": -0.25, "RPBE": 0.3}, {"member": "hfac*, 3 in the cell, or 1.6 a nm² (hfac is hexafluoroacetylacetonate, C5HO2F6)", "note": "Its own record lists doubts.", "rev-vdW-DF2": -0.66, "r²SCAN+rVV10": -0.82, "optB88-vdW": -0.61, "RPBE": -0.04}, {"member": "CH2CHCH2*, 2 in the cell, or 1.8 a nm²", "note": "Its own record lists doubts.", "rev-vdW-DF2": -0.22, "r²SCAN+rVV10": -0.28, "optB88-vdW": -0.19, "RPBE": 0.39}, {"member": "NH*, 10 in the cell, or 9.1 a nm²", "note": "Its own record lists doubts.", "rev-vdW-DF2": 0.5, "optB88-vdW": 0.49, "RPBE": 1.2}, {"member": "F*, 16 in the cell, or 14.6 a nm²", "note": "Its own record lists doubts. ", "r²SCAN+rVV10": 0.04, "optB88-vdW": 0.35, "RPBE": 1.52}]}]}